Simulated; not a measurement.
{"formula": "InB3O6", "space_group": "Ibam", "property": "spin–orbit splittings at the band edges", "method": {"name": "r²SCAN with spin–orbit coupling", "program": "dft", "known_error": "In our tests on 11 semiconductors with no atom heavier than tellurium, r²SCAN's split-off energies were typically 5% under the measured ones (in Carrier and Wei, arXiv:cond-mat/0403409), while its gaps are usually too narrow, and its spin splittings have had only one test against measurement (Sakano et al., arXiv:1205.3005)."}, "notes": ["The bands, and so the gap, were made self-consistent with spin–orbit coupling, with no atom moved.", "The crystal has an inversion, which with time reversal keeps every level twofold, so no band's spins are split.", "Coordinates of k are in the reciprocal axes of the conventional cell.", "The remaining notes are on the crystal's structure and ground state.", "The gap in r²SCAN is typically 20 to 30% too narrow, by our tests."], "values": {"r²SCAN_gap_without_the_coupling_eV": 3.07, "r²SCAN_gap_with_the_coupling_eV": 3.08, "valence_top_at": "near k = (0.03, 1, 0)", "conduction_bottom_at": "Γ", "valence_spin_splitting_meV": 0, "valence_spin_splitting_coefficient_α_eV_Å": 0, "conduction_spin_splitting_meV": 0, "conduction_spin_splitting_coefficient_α_eV_Å": 0}, "structure": {"cell": {"a": 5.938, "b": 8.257, "c": 7.543}, "sites": [["In", "4a", 0, 0, 0.25], ["B", "4b", 0.5, 0, 0.25], ["B", "8j", 0.1275, 0.3094, 0], ["O", "8j", 0.0741, 0.1517, 0], ["O", "16k", 0.158, 0.396, 0.1551]], "relaxed_in": "r²SCAN", "starting_structure": "a calculated one from the Alexandria database"}, "ground_state": {"method": "r²SCAN", "program": "dft", "energy_above_hull_meV_per_atom": 91, "magnetic_order": "none"}, "notes_on_the_results": {"notes": ["Without the coupling, neither edge is a threefold level that lies clear of the other bands, so no split-off energy is given."]}, "run_times": {"this_property": ["r²SCAN+SOC single point with band energies (20 atoms, 45 k-points, with a search for the band edges over many further k-points): 10 s on 16 vCPUs (AMD EPYC)."]}}